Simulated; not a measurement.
{"step": "CH3CHNHCH3* → CH3CNHCH3* + H*", "face": "NiSi(111)", "about": "Part of a network of reactions for the thermal atomic layer deposition of NiSi on itself. The slab was cut from the crystal at rev-vdW-DF2's lattice (a = 5.156, b = 3.364, c = 5.600 Å), and is 8.2 Å thick, with its lowest 57% of atoms held and Ni and Si outermost. In rev-vdW-DF2 it had the lowest surface energy, by only 1 to 3%, of 39 endings of 9 low-index faces that aren't polar, each in its smallest cell, at chemical potentials midway between those of the film's equilibria with its two neighbouring solids. In rev-vdW-DF2's tests of this slab with Cl, CO and an adatom, a finer k-mesh than the energies' moved an energy of adsorption by up to 0.01 eV (0.8%), a wider cell (where the site was the same) by 0.009 eV (0.7%), and more held layers by 0.03 eV (2.3%), where the percentages are of those energies' mean size.", "method": "Plane-wave PAW DFT in our DFT code. rev-vdW-DF2 made the structures and vibrations, from starts that learned potentials proposed, and r²SCAN+rVV10, optB88-vdW and RPBE are single points on those structures. optB88-vdW is close kin to rev-vdW-DF2, so their agreement shows little, and RPBE has no dispersion, so it binds large fragments too weakly. A star marks what is adsorbed. Each fragment is alone in its cell on a clean face, where a film that grows is crowded and rough. Energies are electronic, with no zero-point energy unless they say so. The slab is Ni42Si48, with its lowest 51 atoms held, in a cell of 1.16 nm² by 25 Å, with a dipole correction. Its k-mesh is 2×2 shifted for structures and 3×3 shifted for energies, which are extrapolated from a Gaussian smearing of 0.2 eV. Each energy had a search for lower electronic states. rev-vdW-DF2's also tested for a magnet, and the other methods have spin only where it found one. Wavenumbers are with the slab held still, so by the reduced mass the stretch of a bond to one of its atoms is too low, by up to about half where that atom is much the lighter. Reactants and products are each at their lowest found, and apart, from runs that aren't among those timed here. Atoms count as bonded within 1.22 times the sum of their covalent radii plus 0.1 Å, and hollows of different stacking aren't told apart.", "search": "The learned potential PET-MAD began 18 scans and 40 guesses with the bonds half made, and refined the lowest, which it also tried at 24 other places. Another learned potential climbed from 32 copies of the lowest tops. DFT tried 2 of the lowest paths, and a lower one may exist. Moves between sites and conformers are taken to be faster than the step. One calculator jumped between all these structures, which is the likely cause of any warning on its trajectory's energy.", "known_errors": ["Against 15 barriers of small molecules on Ru, Rh, Ir and NiAl, derived from measurements (three are those of functionals that match molecular beams, one of them RPBE), the mean absolute error was 0.41 eV (46% of the mean size) in rev-vdW-DF2, 0.50 (55%) in r²SCAN+rVV10, 0.35 (39%) in optB88-vdW and 0.16 (18%) in RPBE. On average rev-vdW-DF2 put the 7 from the gas 0.56 eV (77%) too low, the 5 splittings on the surface 0.29 eV (31%) too low and the 3 recombinations 0.28 eV (22%) too high. In rev-vdW-DF2, 29 differences between them of over 0.2 eV (0.87 on average) were 58% off, and 86% had the right sign. So rev-vdW-DF2 missed our pass mark (0.2 eV and 25%, with differences under 50% off and 85% right in sign). RPBE met it. Trends between faces are barely tested. No measured case had a halogen, a precursor or a large ligand, or was on Mo or a silicide.", "A random 162 steps were searched again on PET-MAD alone, about three times as hard and from another seed. In rev-vdW-DF2 its top was over 0.1 eV lower (about 14% of a typical barrier) in 24, and that much higher in 11. Only 10 of the lower ones were converged saddles that lead to the products, and those were at most 0.5 eV lower.", "As a test of the program alone, VASP made r²SCAN+rVV10 single points on the same structures for 1099 steps of smaller fragments without spin. Its barriers differed from our DFT code's by a mean 0.004 eV (0.6% of their mean size), and by at most 0.03."], "outcome": "The top is a saddle that was converged on DFT's forces, with a negative curvature along its mode. DFT relaxations from its two sides gave the structures before and after it. Those could stop at 0.05 eV/Å, so either may be a shelf and no true minimum.", "top_above_the_reactants_eV": {"rev-vdW-DF2": 1.17, "r²SCAN+rVV10": 1.25, "optB88-vdW": 1.18, "RPBE": 1.06, "range": "0.19 eV, 16% of their mean size (0.08 eV without RPBE)"}, "reaction_energy_eV": {"rev-vdW-DF2": -0.12, "r²SCAN+rVV10": -0.25, "optB88-vdW": -0.1, "RPBE": 0.03, "range": "0.28 eV, 224% of their mean size (0.15 eV without RPBE)", "signs": "too near zero to tell"}, "rates": {"about": "By transition-state theory, at kT/h over the highest in free energy of the top and the two sides, with no tunnelling, diffusion or count of equivalent paths. Where two fragments meet, a constant is per site, and is to be multiplied by both coverages. The adsorbate's atoms vibrate harmonically on a rigid slab, with imaginary modes and those under 50 cm⁻¹ raised to that, which understates the entropy of what is loosely bound.", "°C": [200, 300, 400], "forward": {"rev-vdW-DF2_zero_point_change_to_the_top_eV": -0.2, "rev-vdW-DF2_prefactor_over_the_top_at_300_°C_per_s": "5.4e+13", "log10_rate_constant_per_s": {"rev-vdW-DF2": [3.2, 5.2, 6.5], "r²SCAN+rVV10": [2.4, 4.5, 5.9], "optB88-vdW": [3.1, 5.1, 6.5], "RPBE": [4.5, 6.2, 7.4], "range": [2.1, 1.7, 1.5], "range_without_RPBE": [0.8, 0.7, 0.6]}}, "backward": {"rev-vdW-DF2_zero_point_change_to_the_top_eV": -0.08, "rev-vdW-DF2_prefactor_over_the_top_at_300_°C_per_s": "1.2e+14", "log10_rate_constant_per_s": {"rev-vdW-DF2": [1.0, 3.4, 5.0], "r²SCAN+rVV10": [-1.3, 1.5, 3.4], "optB88-vdW": [1.2, 3.5, 5.1], "RPBE": [3.9, 5.8, 7.1], "range": [5.2, 4.3, 3.7], "range_without_RPBE": [2.5, 2.0, 1.7]}}}, "in_rev-vdW-DF2": {"apart": {"CH3CHNHCH3*": "C to 1 Si; N to 1 Si", "CH3CNHCH3*": "C to 2 Si; N to 1 Si", "H*": "H to 1 Si"}, "along_the_path": {"before": {"eV_against_the_top_on_the_structures_mesh": -0.85, "parting_C5–H6_Å": 1.1, "bonded": "C to 1 Si; N to 1 Si"}, "top": {"eV_against_the_top_on_the_structures_mesh": 0.0, "parting_C5–H6_Å": 1.74, "bonded": "C to 1 Si; H to 1 Si"}, "after": {"eV_against_the_top_on_the_structures_mesh": -0.09, "parting_C5–H6_Å": 2.6, "bonded": "C to 1 Si; H to 1 Si"}}, "at_the_top": {"bonds_to_the_slab_Å": {"C5–Si(s)": [1.95], "H6–Si(s)": [1.59]}, "own_bonds_Å": {"C1–C5": 1.5, "C5–N7": 1.33, "N7–C9": 1.45}, "bader_charge_e": -0.68, "bader_charges_e": {"C1": 0.02, "C5": -0.02, "N7": -1.12, "C9": 0.34}, "work_function_eV": {"clean": 4.92, "with_it": 3.78}, "largest_move_of_a_slab_atom_Å": 0.16, "wavenumbers_cm-1": "372i 54 77 110 150 170 203 221 252 323 518 589 629 726 896 962 1046 1067 1088 1170 1336 1345 1406 1415 1425 1437 1446 1474 1560 2917 2933 2981 3000 3013 3049 3234", "structure_Å": "C1 0.00 0.00 2.81; H2 0.97 0.13 3.33; H3 -0.80 0.03 3.57; H4 0.01 -0.99 2.34; C5 -0.14 1.08 1.78; H6 -1.65 0.49 1.14; N7 -0.46 2.30 2.19; H8 -0.47 3.04 1.46; C9 -1.05 2.66 3.47; H10 -0.41 2.33 4.30; H11 -1.14 3.75 3.51; H12 -2.05 2.21 3.58; Si(s) 0.66 0.90 0.01; Si(s) -2.45 -0.01 -0.15"}}, "run_times": ["a search for a fragment's poses with the learned potential PET-MAD (102 atoms): 587 s on 16 vCPUs (Intel Xeon).", "a search for a step's saddles with the learned potential PET-MAD (102 atoms): 1,040 s on 16 vCPUs (AMD EPYC).", "rev-vdW-DF2 search for a saddle and its ends in our DFT code, with the learned potential PET-MAD choosing the steps (102 atoms): 623 s on 16 vCPUs (AMD EPYC).", "rev-vdW-DF2 relaxation of a slab in our DFT code (90 atoms): 40 s on 16 vCPUs (AMD EPYC).", "rev-vdW-DF2 single point on a slab in our DFT code, with a search for lower electronic states, 3 runs (90 to 102 atoms): 27 to 415 s each on 16 vCPUs (AMD EPYC, Intel Xeon).", "r²SCAN+rVV10 single point on a slab in our DFT code, with a search for lower electronic states, 2 runs (90 to 102 atoms): 126 to 155 s each on 16 vCPUs (AMD EPYC).", "optB88-vdW single point on a slab in our DFT code, with a search for lower electronic states, 2 runs (90 to 102 atoms): 44 to 109 s each on 16 vCPUs (AMD EPYC, Intel Xeon).", "RPBE single point on a slab in our DFT code, with a search for lower electronic states, 2 runs (90 to 102 atoms): 29 to 74 s each on 16 vCPUs (AMD EPYC, Intel Xeon).", "searches for saddles and their ends with a learned potential, and not DFT (102 atoms): 23 s on one shared H100.", "rev-vdW-DF2 force constants of an adsorbate by finite differences in our DFT code, 2 runs (102 atoms): 737 to 953 s each on 16 vCPUs (AMD EPYC, Intel Xeon)."]}